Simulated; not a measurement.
{"formula": "Sc4RhTe", "space_group": "Pnma", "property": "orbital make-up of the electronic states", "method": {"name": "r²SCAN, with Löwdin's projections of the states", "program": "our DFT code", "known_error": "In our tests on 61 crystals, our DFT code and VASP agreed within 0.05 eV on a centre and 1 point on a share nine times in ten, but another choice of orbitals often changes a share by 10 to 60% of itself, and typically moves a centre by 0.1 eV, or by 0.3 for an early metal's d and 0.7 for a metal's p."}, "notes": ["Our DFT code projects the states on free atoms' orbitals, made orthogonal by Löwdin's method, and our own script averages over energy, so counts and shares are approximate.", "A shell's centre is the mean energy of the middle 80% of its filled states, over all its element's atoms, and its marks are the means around their 10% and 90% points. Its count includes its share of the bonds, so a formally empty shell has one too.", "Energies are from the Fermi level, and states are counted down to −12 eV, or −17 for Sc 3d, Te 5s and Te 5p. A shell may have gaps between its marks, so its centre is a mean and needn't be a level. Weight in a distant band can pull a mark far out, and the centre too.", "Densities of states are of both spins, and are converged to about 5%, except beside narrow peaks and in dips. Those at the Fermi level are averaged over about 0.1 eV, so beside a steep edge they take in its tail.", "The rest of the states lies in shells that aren't named, such as most elements' outer s, or in no orbital, as between the atoms. Most metals' empty p shells aren't projected on, so their neighbours' counts and shares take in part of that weight.", "The d shell of Sc is wide enough to take in part of the neighbours' states, so its weight in the filled states and at the Fermi level can be too high.", "These states are calculated without spin–orbit coupling, which would split Te 5p."], "structure": {"cell": {"a": 7.586, "b": 3.793, "c": 18.004}, "sites": [["Sc", "4c", 0.0013, 0.25, 0.0671], ["Sc", "4c", 0.3566, 0.25, 0.1476], ["Sc", "4c", 0.3601, 0.25, 0.9503], ["Sc", "4c", 0.4566, 0.25, 0.7114], ["Rh", "4c", 0.2405, 0.25, 0.551], ["Te", "4c", 0.2388, 0.25, 0.31]], "relaxed_in": "r²SCAN", "starting_structure": "a calculated one from the Alexandria database"}, "values": {"filled_shells": {"Sc 3d": {"electrons_per_atom": 1.9, "centre_eV": -1.63, "lower_mark_eV": -4.3, "upper_mark_eV": -0.2}, "Rh 4d": {"electrons_per_atom": 8.4, "centre_eV": -2.96, "lower_mark_eV": -3.4, "upper_mark_eV": -2.3}, "Te 5s": {"electrons_per_atom": 1.7, "centre_eV": -12.68, "lower_mark_eV": -13.1, "upper_mark_eV": -10.9}, "Te 5p": {"electrons_per_atom": 4.6, "centre_eV": -4.49, "lower_mark_eV": -5.7, "upper_mark_eV": -2.5}}, "states_at_the_fermi_level_per_eV_per_atom": 0.7, "mean_states_per_eV_per_atom_in_ranges_from_the_fermi_level": {"−1.5 to 0 eV": 0.7, "−0.3 to 0 eV": 0.85, "0 to 0.3 eV": 0.7, "0 to 1.5 eV": 1.0}, "shares_at_the_fermi_level_percent": {"Sc 3d": 78, "Rh 4d": 4, "Te 5p": 1, "the rest": 16}, "states_at_the_fermi_level_per_eV_per_atom_of_its_element": {"Sc 3d": 0.82, "Rh 4d": 0.19, "Te 5s": 0.006, "Te 5p": 0.035}}, "ground_state": {"method": "r²SCAN", "program": "our DFT code", "energy_above_hull_meV_per_atom": 0, "magnetic_order": "none"}, "notes_on_the_results": {"notes": ["Within 1.5 eV of the Fermi level the density of states, per eV and atom and averaged over about 0.1 eV, is highest (1.31) at +0.70 eV. Within 1.5 eV of the Fermi level it is lowest (0.34) at the lower end of that range."]}, "run_times": {"this_property": ["Our DFT code, r²SCAN single point with density of states (24 atoms, 135 k-points, 612-point k-mesh for the density of states): 1.7 min on 16 vCPUs (AMD EPYC)."]}}